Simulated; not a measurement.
{"formula": "CuBSe2", "space_group": "I-42d", "property": "point defect", "of": {"defect": "B on Se's site"}, "method": {"name": "r²SCAN supercell at one k-point, searched from several starting structures in PBEsol, corrected for its size, and set against HSE06's band edges", "program": "VASP 6.6.1, with our DFT code for the band edges and the permittivity, and pydefect 0.10.1 for the correction", "known_error": "This sort of defect wasn't checked systematically, but donors' levels deeper than 0.1 eV were 0.4 eV from measured ones on average, and anion vacancies' 0.6 eV; formation energies were 0.5 eV off for Schottky and Frenkel pairs, nearly all in halides, and a like calculation of neutral oxygen vacancies was 0.8 eV off."}, "notes": ["The remaining notes are on the crystal's structure and ground state.", "r²SCAN puts Cu's and Ag's filled d levels too high, so such a compound's gap is typically 0.6 to 1.1 eV too narrow, and can close."], "caution": "Some of these results are doubtful; see the notes after them.", "structure": {"cell": {"a": 5.287, "c": 9.67}, "sites": [["Cu", "4a", 0, 0, 0], ["B", "4b", 0, 0, 0.5], ["Se", "8d", 0.2963, 0.25, 0.125]], "relaxed_in": "r²SCAN", "starting_structure": "a calculated one from the Materials Project"}, "values": {"host_band_gap_eV": 2.39, "stable_charges": [1, -1, -2, -3], "further_charges_may_be_stable": true, "transition_levels": [{"charges": "+1/-1", "above_valence_band_eV": 0.17, "below_conduction_band_eV": 2.22}, {"charges": "-1/-2", "above_valence_band_eV": 1.68, "below_conduction_band_eV": 0.71}, {"charges": "-2/-3", "above_valence_band_eV": 1.78, "below_conduction_band_eV": 0.61}], "formation_energy_with_fermi_level_at_valence_band_top_eV": {"+1": 2.83, "0": 3.09, "-1": 3.18, "-2": 4.86, "-3": 6.64}, "formation_energy_with_fermi_level_in_mid_gap_eV": 1.98, "growth_for_these_energies": {"favours_the_defect": "most", "chemical_potentials_from_elements_at_0_K_eV": {"B": -0.16, "Se": -0.31}, "in_equilibrium_with": ["the phases into which the crystal would decompose, in its place", "solid Cu₃BSe₄ from Alexandria", "solid B₇Se₃ from our own calculations"]}, "opposite_growth": {"chemical_potentials_from_elements_at_0_K_eV": {"B": -0.37, "Se": -0.11}, "in_equilibrium_with": ["the phases into which the crystal would decompose, in its place", "solid Cu₃BSe₄ from Alexandria", "solid BSe₂ from the Materials Project"], "adds_to_formation_energy_eV": 0.41}, "unpaired_electrons": {"+1": 0, "-1": 0, "-2": 1, "-3": 0}, "capture_of_a_carrier": {"charge_before": -2, "captures": "hole", "zero_phonon_line_eV": 1.68, "relaxation_energy_eV": 0.65, "mean_phonon_energy_meV": 15, "huang_rhys_factor": 44.0, "classical_barrier_to_nonradiative_capture_eV": 0.41, "emission_peak_if_radiative_eV": 1.03, "emission_width_at_300_K_eV": 0.44}}, "ground_state": {"method": "r²SCAN", "program": "our DFT code", "energy_above_hull_meV_per_atom": 42, "magnetic_order": "none"}, "notes_on_the_results": {"notes": ["Charges from +1 to −3 were calculated, in a supercell of 48 atoms whose images lie 9.7 Å apart. There, at one mean-value k-point, away from Γ, VASP relaxed 13 defect structures with PBEsol, and then, with r²SCAN, the best at each charge that the defect held. A relaxation stops, often at its first step in the second functional, once it is predicted to gain under 4 meV more in the first or 8 meV in the second, and that gain is counted. One that runs out of steps may have up to 50 meV left. The size correction (after Kumagai and Oba) uses a static permittivity of 9.9.", "Aligned by the mean electrostatic potential, HSE06's valence-band top lies 0.58 eV below r²SCAN's, and its conduction-band bottom 0.10 eV above r²SCAN's, whose gap is 1.72 eV with the supercell's settings. Unless it is said below, a deep level stays put while those edges move, so its depth changes by that edge's shift.", "The level (+1/−1) takes more than one electron at once, but there the charge 0 lies 0.09 eV higher, so near that a negative U isn't shown.", "At a charge of −3, it has 2 B at 1.57 Å and 2 Cu at 2.05 Å, where Se had 2 B at 2.09 Å and 2 Cu at 2.38 Å, and 2 B atoms have moved 0.9 Å off their sites. At a charge of −2, with one unpaired electron and 59% of the atoms' spin on three B and two Cu, it has 2 B at 1.60 Å and 2 Cu at 2.05 Å, where Se had 2 B at 2.09 Å and 2 Cu at 2.38 Å, and 2 B atoms have moved 0.8 to 0.9 Å off their sites. At a charge of −1, it has 2 B at 1.71 Å and 2 Cu at 2.08 Å, where Se had 2 B at 2.09 Å and 2 Cu at 2.38 Å, and lies 0.3 Å off the site. At a charge of +1, it has 1 B at 1.65 Å and 2 Cu at 1.95 to 2.00 Å, where Se had 2 B at 2.09 Å and 2 Cu at 2.38 Å, and lies 0.7 Å off the site.", "These energies put the crystal 42 meV per atom above its competing phases of other formulas, so it is taken as level with them, which narrows the chemical potentials' range or fixes them.", "At a charge of −2 the defect can capture a hole from the valence-band top, which frees 1.68 eV. The atoms then move, by 7.2 amu^½ Å in mass-weighted distance, and give 0.65 eV to phonons, so the emission peaks at 1.03 eV. Of that relaxation, 0.03 eV is the correction for the cell's size, mostly for the ions' polarisation beyond it. The motion and its forces are only those within the cell. By the forces that set off that motion, the phonons' mean energy is 15 meV, and so the Huang–Rhys factor is 44. That makes the band 0.23 eV wide at half its height in the cold, and 0.44 eV at 300 K. The two states' parabolas cross 0.41 eV up, which is the classical barrier to capture without light. Any error in HSE06's gap passes into these energies. Stiff modes rule the phonons' mean energy, so the Huang–Rhys factor is a lower bound. In our tests in GaN, this method's emission peaks were 0.15 to 0.9 eV too low.", "These further numbers aren't settled. At a charge of −2 the search for a trapped hole found one that is bound by 1.48 eV, but only 18% of it lies on its leading atom. The distortion that traps the hole costs 0.14 eV, so that its light would peak at 0.77 eV.", "With the Fermi level less than 0.18 eV below the conduction-band bottom its energy is below zero, so it would form until it had pushed the Fermi level back.", "The size correction reaches 2.2 eV, so the energy at a charge of −3 is less sure. The level (+1/−1) lies inside r²SCAN's own valence band, and would leave the gap if it moved with that edge to HSE06's. The depth of the level (−2/−3) is nearly all the valence-band top's move to HSE06's and the size correction, so it may in truth be shallow. The charge −2 is stable by only 0.05 eV, which is within this method's error, so it may not be stable at all. Only the nearest neighbours are listed, so longer bonds may be left out."]}, "run_times": {"this_property": ["Our DFT code, r²SCAN single point (8 atoms, 75 k-points): 4 s on 4 vCPUs (AMD EPYC).", "Our DFT code, HSE06 single point with band energies (8 atoms, 75 k-points, bands at 2 k-points): 17 s on 16 vCPUs (AMD EPYC).", "Our DFT code, r²SCAN single point with band energies (8 atoms, 147 k-points, bands at 4 k-points): 13 s on 4 vCPUs (AMD EPYC).", "Our DFT code, r²SCAN DFPT Γ-point phonons, permittivity and Born charges with their ground state (8 atoms, 5×5×5 k-mesh, 5×5×5 k-mesh for the density and further k-points of its own for the field's response): 31 s on 16 vCPUs (Intel Xeon).", "pydefect, finite-size charge corrections, 21 runs: 2 to 4 s each on 4 vCPUs, summing to 50 s.", "Its runs, timed or not, include those on the perfect crystal, and any on an element, but not those behind its hull of competing phases."]}}